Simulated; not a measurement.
{"material": "amorphous Ge₂₀Si₁₄Te₃₈.₃S₂₇.₇", "family": "chalcogenide glasses", "design": {"Ge": 20, "As": 0, "Sb": 0, "Si": 14, "Ga": 0, "chalcogens": {"Te": 58, "S": 42}}, "nominal_atomic_percent": {"Ge": 20, "Si": 14, "Te": 38.28, "S": 27.72}, "method": "A learned potential (a NEP fitted to r²SCAN-D3) cooled 16 melts of about 400 atoms from 1400 K at 0.5 K/ps in LAMMPS. The melts were cooled under 0.1 GPa, which was then released. The densities and neighbours are the potential's, at 300 K, over the 16 that stayed amorphous. The mean coordination counts an atom's neighbours, which lie within 1.18 times the sum of the covalent radii. The neighbours are counted in the same way. The rest are means over small cells, which the potential quenched faster. r²SCAN-D3 in the DFT code relaxed the atoms without spin, in a cell whose volume the potential had set, and HSE06 was run on the result. A gap lies between a cell's highest filled and lowest empty levels at Γ. The gap without tail states leaves about four orbitals per hundred atoms out of each band. The formation energy is from the elements' crystals, with no correction. The quench is many orders of magnitude faster than any real melt's, and the glass has no hydrogen or pores, so a deposited film may be denser or lighter. This composition may crystallise or unmix when it is really melted. In tests r²SCAN-D3 lowered the potential's resting cells by 20 to 75 meV/atom, so the potential's structures are approximate.", "check_against_measurements": {"summary": "This method's density was compared with 44 bulk chalcogenide glasses. It was 5% low on average and 12% low at worst, and a change between any two was off by 4.4% (root mean square). Between like glasses of one series it did no better than keeping the volume of an atom constant. The error follows the composition, for a reason that is unchecked. Ge–As–Se glasses with at most 25% Ge and at least 60% Se were 6 to 10% too light and GeS₂ 12%, while selenides with 33 to 40% Ge were within 2%, glasses with Ga within about 3%, and tellurides 0 to 5% too light. The number density is the same quantity over the known mean mass, so it has the same errors. No deposited film was compared, and nor was any gap, formation energy or coordination number.", "properties": {"density": {"bar": "met", "least_change_taken_as_resolved": "13%"}, "number density": {"bar": "met", "least_change_taken_as_resolved": "13%"}}}, "density_g_per_cm3": {"mean": 3.809, "standard_error": 0.012}, "atoms_per_nm3": {"mean": 30.112, "standard_error": 0.092}, "mean_coordination": {"mean": 2.717, "standard_error": 0.003}, "formation_energy_ev_per_atom": {"mean": -0.191, "standard_error": 0.007}, "r2scan_gap_ev": {"mean": 0.526, "standard_error": 0.139}, "r2scan_gap_without_tail_states_ev": {"mean": 1.307, "standard_error": 0.032}, "hse06_gap_ev": {"mean": 0.789, "standard_error": 0.192}, "hse06_gap_without_tail_states_ev": {"mean": 1.722, "standard_error": 0.042}, "each_glass_density_g_per_cm3": [3.838, 3.809, 3.837, 3.796, 3.872, 3.816, 3.854, 3.827, 3.729, 3.879, 3.745, 3.794, 3.734, 3.827, 3.765, 3.829], "neighbours": {"Ge": {"Ge": {"number": 0.389, "distance_angstrom": 2.536}, "Si": {"number": 0.012, "distance_angstrom": 2.433}, "S": {"number": 0.4, "distance_angstrom": 2.298}, "Te": {"number": 2.98, "distance_angstrom": 2.676}}, "Si": {"Ge": {"number": 0.017, "distance_angstrom": 2.433}, "Si": {"number": 0.047, "distance_angstrom": 2.571}, "S": {"number": 3.395, "distance_angstrom": 2.138}, "Te": {"number": 0.587, "distance_angstrom": 2.533}}, "S": {"Ge": {"number": 0.288, "distance_angstrom": 2.298}, "Si": {"number": 1.714, "distance_angstrom": 2.138}}, "Te": {"Ge": {"number": 1.557, "distance_angstrom": 2.676}, "Si": {"number": 0.215, "distance_angstrom": 2.533}, "Te": {"number": 0.422, "distance_angstrom": 2.834}}}, "small_cells": {"asked": 6, "relaxed": 6, "with_hse06": 6, "whose_relaxation_ended_early": 0, "with_crystalline_order": 0}, "run_times": ["a learned potential's quench at 0.5 K/ps in LAMMPS, 4 melts to a run, 4 runs (400 atoms): 4,849 to 5,471 s each on 4 vCPUs (AMD EPYC).", "a learned potential's quench of 6 small cells in LAMMPS (79 atoms): 173 s on 4 vCPUs (AMD EPYC).", "r²SCAN-D3 relaxation, 6 runs (79 to 81 atoms): 61 to 202 s each on 16 vCPUs (AMD EPYC).", "r²SCAN-D3 single point, 6 runs (79 to 81 atoms): 8 to 12 s each on 16 vCPUs (AMD EPYC).", "HSE06 single point, 6 runs (79 to 81 atoms): 22 to 37 s each on 16 vCPUs (AMD EPYC)."]}